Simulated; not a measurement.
{"formula": "Sr5Sn2P6", "space_group": "Pbam", "property": "band gap under pressure", "method": {"name": "r²SCAN+rVV10, from cells of slightly less and more volume with the shape and atoms relaxed, at 0 K", "program": "dft", "known_error": "In our tests of r²SCAN on nine mostly stiff crystals without moments, the gap's dE/d ln V was on average 1.0 eV from the measured one and its dE/dP 7 meV per GPa, though a soft crystal's error per GPa can be many times that."}, "notes": ["The slopes leave out spin–orbit coupling, which can change them."], "caution": "Some of these results are doubtful; see the notes after them.", "structure": {"cell": {"a": 12.171, "b": 13.851, "c": 4.128}, "sites": [["Sr", "2a", 0, 0, 0], ["Sr", "4g", 0.119, 0.2399, 0], ["Sr", "4g", 0.1266, 0.5698, 0], ["Sn", "4h", 0.2158, 0.8963, 0.5], ["P", "4g", 0.1349, 0.8069, 0], ["P", "4h", 0.0789, 0.3953, 0.5], ["P", "4h", 0.1711, 0.0748, 0.5]], "relaxed_in": "r²SCAN+rVV10", "starting_structure": "a calculated one from the Materials Project"}, "values": {"gap_slope_with_pressure_meV_per_GPa": 15.0, "gap_slope_with_log_volume_eV": -0.75, "least_direct_gap_slope_with_log_volume_eV": -0.82, "hydrostatic_bulk_modulus_GPa": 50.1}, "ground_state": {"method": "r²SCAN+rVV10", "program": "dft", "energy_above_hull_meV_per_atom": 0, "band_gap_eV": 0.65, "band_gap_with_spin_orbit_eV": 0.65, "magnetic_order": "none"}, "notes_on_the_results": {"notes": ["With 2% less and more volume (steps of 0.02 in ln V), and the shape and atoms relaxed, the pressure changes by +1.05 and −0.96 GPa, which is a bulk modulus of 50.1 GPa. Each 1% of volume changes a by 0.34%, b by 0.34% and c by 0.32%.", "The r²SCAN+rVV10 gap changes by +14 meV when squeezed and by −17 meV when stretched, so dE/d ln V is −0.75 eV and dE/dP is 15.0 meV per GPa.", "The least direct gap changes by +15 meV when squeezed and by −18 meV when stretched, so its dE/d ln V is −0.82 eV and its dE/dP is 16.3 meV per GPa.", "A slope of under 1 eV in the volume is within the method's error, so even its sign is unsure.", "The remaining notes are on the crystal's structure and ground state.", "At its size, the gap in r²SCAN+rVV10 is typically 20 to 40% too narrow, by our tests, and can be under half the real one."]}, "run_times": {"this_property": ["r²SCAN+rVV10 relaxation in a fixed cell, 6 runs (26 atoms, 81 k-points): from 24 s (3 steps) to 49 s (5 steps) on 16 vCPUs (AMD EPYC), summing to 3.3 min.", "r²SCAN+rVV10 single point with band energies, 3 runs (26 atoms, 40 k-points, bands at 15 k-points): 12 to 16 s each on 16 vCPUs (AMD EPYC), summing to 41 s.", "Together these used 64 vCPU-minutes."]}}